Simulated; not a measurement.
{"formula": "LiSrSeCl", "space_group": "R-3m", "property": "one free layer's structure and bands, and the energy to peel it off the crystal", "method": {"name": "r²SCAN+rVV10, with HSE06 for the gap that is marked so", "program": "dft", "known_error": "In our tests its exfoliation energies lay within the wide scatter of measurements for three crystals and 35% under the one measurement for a fourth, the gaps of 11 monolayers were on average a fifth narrower than tunnelling spectra give on a substrate (which itself narrows them), and the ionisation energies of three dichalcogenides were within 0.15 eV of the usual values on a substrate, so that with the narrow gaps their affinities came out 0.4 to 0.6 eV too large, while wide-gap BN's ionisation energy was 1.5 eV too small. Those tests were all without HSE06."}, "notes": ["Energies are for each Å² that the layer has in the crystal.", "The layer's values leave out spin–orbit coupling.", "The shortest contact between the crystal's layers is Cl–Cl.", "The layer was relaxed with about 14 Å of vacuum between its images, keeping its symmetry, and wasn't tested for distortions or unstable vibrations. Its cell is converged to about 0.3% by its stress, with any steps made between relaxations in fixed cells.", "The space group and the ground state are the bulk crystal's, as are the sizes of the errors in the later notes, though their warnings about the method hold for the layer too.", "The remaining notes are on the crystal's structure and ground state.", "The gap in r²SCAN+rVV10 is typically 20 to 30% too narrow, by our tests."], "caution": "Some of these results are doubtful; see the notes after them.", "structure": {"free_layer": {"layer_group_in_its_standard_setting": "p-3m1", "cell": {"a": 4.337, "b": 4.337, "gamma": 120.0}, "columns": ["element", "x", "y", "height_Å"], "atoms": [["Li", 0.3333, 0.6667, -0.855], ["Li", 0.6667, 0.3333, 0.855], ["Sr", 0.0, 0.0, -3.557], ["Sr", 0.0, 0.0, 3.557], ["Se", 0.6667, 0.3333, -1.71], ["Se", 0.3333, 0.6667, 1.71], ["Cl", 0.3333, 0.6667, -4.985], ["Cl", 0.6667, 0.3333, 4.985]], "relaxed_in": "r²SCAN+rVV10"}, "bulk_crystal": {"cell": {"a": 4.409, "c": 36.225}, "sites": [["Li", "6c", 0, 0, 0.1903], ["Sr", "6c", 0, 0, 0.4028], ["Se", "6c", 0, 0, 0.1197], ["Cl", "6c", 0, 0, 0.3007]], "relaxed_in": "r²SCAN+rVV10", "starting_structure": "a calculated one from the Alexandria database"}}, "values": {"exfoliation_energy_meV_per_Å2": 14.0, "exfoliation_energy_meV_per_atom": 30, "layer_band_gap_eV": 3.97, "layer_gap_is_direct": false, "layer_least_direct_gap_eV": 4.36, "layer_valence_top_at": "Γ", "layer_conduction_bottom_at": "M", "layer_band_gap_hse06_eV": 4.47, "layer_ionisation_energy_eV": 6.51, "layer_electron_affinity_eV": 2.53, "layer_magnetic_order": "none", "layer_thickness_between_outermost_nuclei_Å": 9.97, "layer_strain_when_freed_percent": -1.6, "layer_spacing_in_the_crystal_Å": 12.08, "shortest_contact_between_layers_Å": 3.48}, "ground_state": {"method": "r²SCAN+rVV10", "program": "dft", "energy_above_hull_meV_per_atom": 70, "magnetic_order": "none"}, "notes_on_the_results": {"notes": ["Where the edges lie is less sure than the gap, since other valleys may come close.", "In HSE06, by the DFT code, at the same positions and without spin–orbit coupling, the layer's gap is 4.47 eV, indirect by 0.24 eV. The crystal's gap in HSE06 is 4.41 eV."]}, "run_times": {"this_property": ["r²SCAN+rVV10 single point, 9 runs (8 atoms): from 5 s (25 k-points, cell with vacuum) to 16 s (75 k-points) on 4 vCPUs (Intel Xeon), summing to 77 s.", "r²SCAN+rVV10 relaxation in a fixed cell, 3 runs (8 atoms, 25 k-points, cell with vacuum): from 9 s (4 steps) to 15 s (5 steps) on 4 vCPUs (Intel Xeon), summing to 37 s.", "r²SCAN+rVV10 single point with band energies, 2 runs (8 atoms, 36 k-points, cell with vacuum): 14 s (bands at 22 k-points) and 21 s (bands at 32 k-points) on 4 vCPUs (Intel Xeon).", "HSE06 single point with band energies, 2 runs (8 atoms, bands at 2 k-points): 14 s (49 k-points) and 18 s (25 k-points, cell with vacuum) on 16 vCPUs (Intel Xeon).", "Together these used 18 vCPU-minutes."]}}